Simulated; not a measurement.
{"formula": "Sr4InP", "space_group": "C2/c", "property": "magnetic moments under pressure", "method": {"name": "r²SCAN, from cells of slightly less and more volume with the shape and atoms relaxed, at 0 K", "program": "dft", "known_error": "In our tests of r²SCAN on three strongly magnetic metals, the net moment's fall with pressure was within 12% of the measured one in two of them, but three times too small in YFe₂, and in 29 crystals whose d ln m/d ln V was 1 or more, another meta-GGA found no magnetic order in half, and typically differed by a factor of two in the rest."}, "caution": "The crystal's structure or ground state is in some doubt; see the notes after the results.", "values": {"log_moment_slope_with_log_volume": -0.57, "hydrostatic_bulk_modulus_GPa": 21.9}, "structure": {"cell": {"a": 9.018, "b": 13.798, "c": 7.593, "beta": 105.1}, "sites": [["Sr", "8f", 0.1019, 0.1589, 0.0247], ["Sr", "8f", 0.2075, 0.4268, 0.4437], ["In", "4e", 0, 0.6394, 0.25], ["P", "4e", 0, 0.0044, 0.25]], "relaxed_in": "r²SCAN", "starting_structure": "a calculated one from the Alexandria database"}, "ground_state": {"method": "r²SCAN", "program": "dft", "energy_above_hull_meV_per_atom": 60, "magnetic_order": "ferrimagnetic", "kind_of_order_is_decided_in_this_method": false}, "notes_on_the_results": {"notes": ["With 2% less and more volume (steps of 0.02 in ln V), and the shape and atoms relaxed, in the same magnetic order, the pressure changes by +0.46 and −0.41 GPa, which is a bulk modulus of 21.9 GPa. Each 1% of volume changes a by 0.40%, b by 0.27% and c by 0.39%, and the angles too.", "The integral of the spin density's size, which is 0.08 μB per atom, changes by +1.12% when squeezed and by −1.14% when stretched, so d ln m/d ln V is −0.57.", "The remaining notes are on the crystal's structure and ground state.", "The magnetic order is undecided, since the lowest states are too close to rank with confidence. DFT often gives a metal weak moments that the real one lacks, so this one's may not be real."]}, "run_times": {"this_property": ["r²SCAN relaxation in a fixed cell, 9 runs (12 atoms, 216 k-points, spin-polarised): from 42 s (1 step) to 4.0 min (4 steps) on 16 vCPUs, summing to 18 min."]}}